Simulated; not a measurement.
{"formula": "FrCuMnF6", "space_group": "P-1", "property": "effective masses", "method": {"name": "r²SCAN+U without spin–orbit coupling or phonons, as the bare bands' conductivity masses, averaged over each edge's carriers at 300 K", "program": "The DFT code and BoltzTraP2 26.3.1"}, "notes": ["A carrier's mass is the harmonic mean over directions.", "The distance to the next band is the least at one k-point, among the states within 0.1 eV of the edge.", "A density-of-states mass is that of one band with both spins which would hold as many carriers.", "The moments are held in their order, which a real crystal may have lost at 300 K. Another order, even of nearly the same energy, can halve or double a heavy mass.", "These masses can depend strongly on the U, and with the same U two codes differed by a quarter in one of our tests. Real carriers in such a crystal may hop as small polarons, which are left out.", "Coordinates of k are in the reciprocal axes of the conventional cell.", "The remaining notes are on the crystal's structure and ground state.", "Nearly all the compounds of Fr from which the hull is built are copies of like elements' compounds, so a missing competing phase is likelier than usual.", "r²SCAN+U can choose the wrong magnetic order, or give one to a crystal that really has none.", "With a U, an order of the d orbitals can distort a crystal far more than it really does."], "caution": "Some of these results are doubtful; see the notes after them.", "structure": {"cell": {"a": 7.152, "b": 7.255, "c": 7.457, "alpha": 62.13, "beta": 62.31, "gamma": 61.79}, "sites": [["Fr", "2i", 0.3804, 0.3733, 0.3616], ["Cu", "1a", 0, 0, 0], ["Cu", "1d", 0.5, 0, 0], ["Mn", "1b", 0, 0, 0.5], ["Mn", "1c", 0, 0.5, 0], ["F", "2i", 0.0441, 0.0935, 0.6668], ["F", "2i", 0.067, 0.6627, 0.7095], ["F", "2i", 0.0792, 0.6768, 0.0533], ["F", "2i", 0.3013, 0.9315, 0.3527], ["F", "2i", 0.3041, 0.9508, 0.9252], ["F", "2i", 0.3343, 0.3025, 0.9449]], "relaxed_in": "r²SCAN+U (U = 1.7 eV on Mn)", "starting_structure": "a guess, made by putting other elements into another crystal's structure, with its cell estimated from like compounds, by learned potentials and a fit to DFT's volumes"}, "values": {"electron_mass_mₑ": 8.4, "electron_masses_by_direction_mₑ": {"along [110]": 4.6, "at 8° from [1−10]": 9.1, "at 8° from the normal to the ab plane": 35}, "electron_density_of_states_mass_mₑ": 5.5, "effective_density_of_conduction_states_at_300_K_per_cm3": 3.2e+20, "conduction_bottom_at": "zone-boundary point k = (0.5, 0, 0)", "distance_to_the_next_conduction_band_of_its_spin_eV": 0.33, "distance_to_the_conduction_bottom_of_the_other_spin_eV": 0.08, "hole_mass_mₑ": 22, "hole_masses_by_direction_mₑ": {"at 9° from [10−1]": 11, "at 16° from the normal to the ac plane": 40, "at 19° from [101]": 48}, "hole_density_of_states_mass_mₑ": 11, "effective_density_of_valence_states_at_300_K_per_cm3": 8.6e+20, "valence_top_at": "near k = (0.22, 0.43, 0.61)", "distance_to_the_next_valence_band_of_its_spin_eV": 0.45, "distance_to_the_valence_top_of_the_other_spin_eV": 0.16}, "ground_state": {"method": "r²SCAN+U", "program": "dft", "energy_above_hull_meV_per_atom": 0, "magnetic_order": "ferrimagnetic", "kind_of_order_is_decided_in_this_method": false}, "notes_on_the_results": {"notes": ["HSE06 puts the conduction bottom near k = (0.2, 0.3, −0.3), so the electrons' masses may differ from these.", "HSE06 puts the valence top at zone-boundary point k = (0.5, 0.5, 0.5), so the holes' masses may differ from these.", "The gap of these bands, 1.18 eV, is well under HSE06's, 3.50, but HSE06 can overstate the gaps of such compounds, so either may be the nearer.", "The remaining notes are on the crystal's structure and ground state.", "The crystal's relaxation began in space group Imma with 18 atoms in the primitive cell, and didn't keep that symmetry.", "The magnetic order is undecided, since an order that lay near or below parallel spins in rougher runs has no final run on this structure.", "The crystal has moments on Cu, which has no U, and in our tests on such compounds the gap in r²SCAN+U was typically a third of HSE06's."], "on_the_method": {"known_error": "We have no test on magnets or on bands as narrow as its electrons' and holes', whose masses depend strongly on the functional and the U, and whose real carriers often hop as small polarons."}}, "run_times": {"this_property": ["r²SCAN+U single point with band energies, 4 runs (18 atoms, 150 k-points, spin-polarised): from 1.8 min (bands at 112 k-points) to 3.9 min (bands at 320 k-points) on 16 vCPUs (Intel Xeon), summing to 13 min.", "BoltzTraP2, band interpolation and Boltzmann transport (18 atoms, 5 bands, 375 irreducible k-points): 6 s on 4 vCPUs (AMD EPYC).", "Together these used 3.5 vCPU-hours."]}}